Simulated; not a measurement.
{"formula": "MgNbGe", "space_group": "P4/nmm", "property": "electric field gradients and quadrupole couplings", "method": {"name": "r²SCAN", "program": "dft", "known_error": "In our tests on 74 crystals, 83 quadrupole couplings of various elements lay typically 10% from the measured ones, and within 25% four times in five, though small ones can be far off."}, "notes": ["The gradients are for atoms at rest. Vzz is the tensor's principal value of largest size. A coupling is the size of eQVzz/h, for the isotope's tabulated quadrupole moment Q (Stone, IAEA, INDC(NDS)-0833, 2021)."], "caution": "Some of these results are doubtful; see the notes after them.", "structure": {"origin_choice": 2, "cell": {"a": 3.99, "c": 7.034}, "sites": [["Mg", "2c", 0.25, 0.25, 0.3436], ["Nb", "2a", 0.75, 0.25, 0], ["Ge", "2c", 0.25, 0.25, 0.7314]], "relaxed_in": "r²SCAN", "starting_structure": "a calculated one from the Alexandria database"}, "values": {"sites": {"Mg": {"Vzz_1e21_V_per_m2": -1.77, "asymmetry": 0.0, "isotope": "25Mg", "quadrupole_coupling_size_MHz": 8.5, "highest_NQR_line_MHz": 2.55}, "Nb": {"Vzz_1e21_V_per_m2": 2.98, "asymmetry": 0.0, "Vzz_axis": "along c", "isotope": "93Nb", "quadrupole_coupling_size_MHz": 23.1, "highest_NQR_line_MHz": 3.85}, "Ge": {"Vzz_1e21_V_per_m2": -2.91, "asymmetry": 0.0, "isotope": "73Ge", "quadrupole_coupling_size_MHz": 13.8, "highest_NQR_line_MHz": 2.3}}}, "ground_state": {"method": "r²SCAN", "program": "dft", "energy_above_hull_meV_per_atom": 75, "magnetic_order": "none"}, "notes_on_the_results": {"notes": ["By Löwdin's projections, Nb's d orbitals hold 4.49 electrons, and dxy + dx²−y² − (dxz + dyz)/2 − dz² is +0.08, with z along the axis of Vzz. These counts move charge from anions to cations, so they compare only between sites with like neighbours, and to about 0.03 electron. A positive imbalance makes Vzz more positive, but uneven p orbitals, which aren't counted, often outweigh it.", "At Mg and Ge, a coarser mesh of k-points may change the gradient by up to a quarter, or by 0.04 × 10²¹ V/m² where it is small."]}, "run_times": {"this_property": ["r²SCAN single point with electric field gradients (6 atoms, 3,584 k-points): 9 s on 16 vCPUs (AMD EPYC).", "r²SCAN single point with electric field gradients (6 atoms, 1,690 k-points): 17 s on 4 vCPUs (AMD EPYC).", "r²SCAN single point (6 atoms, 810 k-points): 10 s on 4 vCPUs (AMD EPYC).", "Together these used 4.2 vCPU-minutes."]}}